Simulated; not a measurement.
{"formula": "RuRhSn4", "space_group": "I4/mcm", "property": "electric field gradients and quadrupole couplings", "method": {"name": "r²SCAN", "program": "dft", "known_error": "In our tests on 74 crystals, 83 quadrupole couplings of various elements lay typically 10% from the measured ones, and within 25% four times in five, though small ones can be far off."}, "notes": ["The gradients are for atoms at rest. Vzz is the tensor's principal value of largest size. A coupling is the size of eQVzz/h, for the isotope's tabulated quadrupole moment Q (Stone, IAEA, INDC(NDS)-0833, 2021).", "Spin–orbit coupling is left out, which can move the gradients at and beside Sn. In our tests it moved some heavy elements' by next to nothing, and Bi's in Bi₂Se₃ by over half."], "caution": "Some of these results are doubtful; see the notes after them.", "structure": {"cell": {"a": 6.396, "c": 11.631}, "sites": [["Ru", "4a", 0, 0, 0.25], ["Rh", "4c", 0, 0, 0], ["Sn", "16l", 0.1624, 0.6624, 0.1301]], "relaxed_in": "r²SCAN", "starting_structure": "a calculated one from the Open Quantum Materials Database"}, "values": {"sites": {"Ru": {"Vzz_1e21_V_per_m2": 2.07, "asymmetry": 0.0, "Vzz_axis": "along c (towards a neighbouring Rh)", "isotope": "101Ru", "quadrupole_coupling_size_MHz": 23.0, "highest_NQR_line_MHz": 6.9}, "Rh": {"Vzz_1e21_V_per_m2": -2.02, "asymmetry": 0.0}, "Sn": {"Vzz_1e21_V_per_m2": -9.6, "asymmetry": 0.65}}}, "ground_state": {"method": "r²SCAN", "program": "dft", "energy_above_hull_meV_per_atom": 80, "magnetic_order": "none"}, "notes_on_the_results": {"notes": ["By Löwdin's projections, Ru's d orbitals hold 7.63 electrons, and dxy + dx²−y² − (dxz + dyz)/2 − dz² is +0.17, with z along the axis of Vzz. These counts move charge from anions to cations, so they compare only between sites with like neighbours, and to about 0.03 electron. A positive imbalance makes Vzz more positive, but uneven p orbitals, which aren't counted, often outweigh it.", "At Rh and Sn, a coarser mesh of k-points may change the gradient by up to a quarter, or by 0.04 × 10²¹ V/m² where it is small."]}, "run_times": {"this_property": ["r²SCAN single point with electric field gradients (12 atoms, 800 k-points): 17 s on 16 vCPUs (Intel Xeon).", "r²SCAN single point with electric field gradients (12 atoms, 432 k-points): 45 s on 4 vCPUs (Intel Xeon).", "r²SCAN single point (12 atoms, 432 k-points): 76 s on 4 vCPUs (Intel Xeon).", "Together these used 13 vCPU-minutes."]}}